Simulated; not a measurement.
{"formula": "Sc3AgO", "space_group": "Cmcm", "property": "plasma frequency and Fermi velocity", "method": {"name": "r²SCAN", "program": "The DFT code and BoltzTraP2 26.3.1", "known_error": "In our tests on 28 metals, its plasma frequencies missed the measured ones by 13% in the median and were mostly too high, most of all in the magnets Fe and FeSn, at 1.7 and 2.6 times the measured."}, "notes": ["BoltzTraP2 interpolated the bands from 551 irreducible k-points. The sums over the Fermi surface are at 300 K, without spin–orbit coupling. The plasma frequency is Drude's, unscreened. All electrons are taken to have one mean free path λ, which isn't calculated. Correlations that make electrons heavier are left out.", "These are the figures of the magnetic order that is given, and can change much with that order."], "caution": "The crystal's structure or ground state is in some doubt; see the notes after the results.", "values": {"plasma_frequency_eV": 2.56, "rms_fermi_velocity_1e5_m_per_s": 2.27, "resistivity_times_mean_free_path_1e-16_ohm_m2": 19.1, "lowest_plasma_frequency_eV": 1.4, "highest_plasma_frequency_eV": 2.99, "resistivity_times_mean_free_path_along_best_axis_1e-16_ohm_m2": 14.4, "resistivity_times_mean_free_path_along_worst_axis_1e-16_ohm_m2": 49.9, "spin_polarisation_of_current_percent": -12}, "structure": {"cell": {"a": 3.331, "b": 11.837, "c": 8.744}, "sites": [["Sc", "4c", 0, 0.0467, 0.25], ["Sc", "8f", 0, 0.3771, 0.0538], ["Ag", "4c", 0, 0.7474, 0.25], ["O", "4a", 0, 0, 0]], "relaxed_in": "r²SCAN", "starting_structure": "a calculated one from the Open Quantum Materials Database"}, "ground_state": {"method": "r²SCAN", "program": "dft", "energy_above_hull_meV_per_atom": 72, "magnetic_order": "ferromagnetic", "kind_of_order_is_decided_in_this_method": false}, "notes_on_the_results": {"notes": ["The plasma frequency is 2.99 eV along a, 2.95 along c and 1.40 along b, with a root mean square of 2.56.", "The resistivity times λ is 14.4 × 10⁻¹⁶ Ω m² along c, 14.7 along a and 49.9 along b, with a harmonic mean of 19.1.", "The mean plasma frequency is 1.69 eV for the majority spin and 1.91 eV for the minority spin, which add in squares. In these sums the two spins have 0.37 and 0.46 states per eV and atom, with root-mean-square velocities of 2.26 and 2.28 × 10⁵ m/s. With one relaxation time, the current's spin polarisation is 12%, in favour of the minority spin.", "The remaining notes are on the crystal's structure and ground state.", "The crystal lies 72 meV per atom above another structure of this formula, one from OQMD in space group I4/mcm.", "The magnetic order is undecided, since the lowest states are too close to rank with confidence. DFT often gives a metal weak moments that the real one lacks, so this one's may not be real."]}, "run_times": {"this_property": ["r²SCAN single point with band energies, 5 runs (10 atoms, 600 k-points, spin-polarised): from 16 s (bands at 220 k-points) to 94 s (bands at 320 k-points) on 16 vCPUs, summing to 3.5 min.", "BoltzTraP2, band interpolation and Boltzmann transport, 3 runs (10 atoms): from 4 s (14 bands, 88 irreducible k-points) to 5 s (15 bands, 551 irreducible k-points) on 4 vCPUs (AMD EPYC), summing to 14 s.", "Together these used 57 vCPU-minutes."]}}